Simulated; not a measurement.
{"formula": "Au2GaAl6", "space_group": "Immm", "property": "Mössbauer parameters", "of": {"nucleus": "197Au"}, "method": {"name": "r²SCAN", "program": "dft", "known_error": "Those of linear gold(I) were 11 to 38% too small, and those of square-planar gold(III) up to 1.9 mm/s off, most of all where the measured one is near zero."}, "notes": ["Spin–orbit coupling is left out, which can move the gradients at and beside Au. In our tests it moved some heavy elements' by next to nothing, and Bi's in Bi₂Se₃ by over half.", "The line was fitted to shifts from −1.47 to +2.45 mm/s, so one outside that range may be further off."], "values": {"sites": {"Au": {"isomer_shift_mm_per_s": null, "quadrupole_splitting_mm_per_s": -0.19, "Vzz_1e21_V_per_m2": -1.68, "asymmetry": 0.54, "Vzz_axis": "along a"}}}, "structure": {"cell": {"a": 4.278, "b": 5.952, "c": 12.777}, "sites": [["Au", "4i", 0, 0, 0.3343], ["Ga", "2a", 0, 0, 0], ["Al", "4h", 0, 0.2476, 0.5], ["Al", "8l", 0, 0.2516, 0.169]], "relaxed_in": "r²SCAN", "starting_structure": "a guess, made by putting other elements into another crystal's structure, and relaxing or resizing it with learned potentials"}, "ground_state": {"method": "r²SCAN", "program": "dft", "energy_above_hull_meV_per_atom": 0, "magnetic_order": "none"}, "notes_on_the_results": {"notes": ["The parameters are for atoms at rest. Velocities are for the γ ray of 77.3 keV. The splitting has the sign of eQVzz, for the ground level's tabulated quadrupole moment Q of +547 mb (Stone, IAEA, INDC(NDS)-0833, 2021).", "At Au the isomer shift comes out as +5.45 mm/s.", "At Au, a coarser mesh of k-points changes the quadrupole splitting by 0.03 mm/s.", "By Löwdin's projections in the DFT code, Au's d orbitals hold 9.47 electrons, and dxy + dx²−y² − (dxz + dyz)/2 − dz² is 0.00, with z along the axis of Vzz. These counts move charge from anions to cations, so they compare only between sites with like neighbours, and to about 0.03 electron. A positive imbalance makes Vzz more positive, but uneven p orbitals, which aren't counted, often outweigh it.", "The isomer shift is against a source in Pt, from the density at the nucleus by a straight line that is fitted to the measured shifts of 12 sites. It misses those by nearly a fifth of their range, so the shift isn't given as a value."]}, "run_times": {"this_property": ["r²SCAN single point with electric field gradients (9 atoms, 2,560 k-points): 34 s on 4 vCPUs (Intel Xeon).", "r²SCAN single point with electric field gradients on a coarser k-mesh as a check (9 atoms, 1,125 k-points): 60 s on 4 vCPUs (Intel Xeon).", "r²SCAN single point (9 atoms, 540 k-points): 21 s on 4 vCPUs (AMD EPYC).", "Together these used 7.7 vCPU-minutes."]}}